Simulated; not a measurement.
{"formula": "PbBi2S4", "space_group": "Pnma", "property": "the elastic constants, and the bulk, shear and Young's moduli, in HSE06", "method": {"name": "small strains in HSE06, starting from the crystal as relaxed in HSE06", "program": "dft", "run_in": "HSE06", "as_run": ["The DFT code strained the relaxed crystal in HSE06. Its stresses are corrected for a coarse k-mesh by runs of r²SCAN."], "by_quantity": ["bulk modulus: HSE06, Hill's mean"], "in_general": "The crystal is relaxed in HSE06, with D3 dispersion if its ground state is in HSE06+D3 or has layers, chains or molecules, and strained slightly along each independent direction, in its magnetic order. Each cell's atoms are relaxed on a coarse k-mesh, and r²SCAN's change of stress on a fine one corrects for that, except in magnetic, correlated or nearly gapless insulators. The moduli are Hill's means at 0 K. The DFT code relaxes the crystal and each strained cell's atoms, and gives the stresses. Our own scripts combine them and fit the constants."}, "notes": ["The DFT code strained the relaxed crystal in HSE06. Its stresses are corrected for a coarse k-mesh by runs of r²SCAN."], "caution": "Some of these results are doubtful; see the notes after them.", "values": {"bulk_modulus_in_HSE06_in_GPa": 29, "shear_modulus_in_HSE06_in_GPa": 18, "Young's_modulus_in_HSE06_in_GPa": 45}, "structure": {"cell": {"a": 12.303, "b": 4.035, "c": 14.778}, "sites": [["Pb", "4c", 0.2219, 0.25, 0.1686], ["Bi", "4c", 0.0772, 0.25, 0.8992], ["Bi", "4c", 0.0649, 0.25, 0.3903], ["S", "4c", -0.0011, 0.25, 0.2123], ["S", "4c", 0.0781, 0.25, 0.5848], ["S", "4c", 0.2822, 0.25, 0.8102], ["S", "4c", 0.3679, 0.25, 0.5266]], "relaxed_in": "HSE06", "starting_structure": "a measured one from the Crystallography Open Database"}, "notes_on_the_results": {"notes": ["Elastic constants in GPa (atoms relaxed under strains of about 1%, x along a and y in the plane of a and b): C₁₁ = 35.5, C₁₂ = 14.5, C₁₃ = 1.2, C₂₂ = 93.5, C₂₃ = 30.6, C₃₃ = 76.0, C₄₄ = 29.0, C₅₅ = 10.8, C₆₆ = 10.1.", "A polycrystal, by Hill's mean: bulk modulus 28.7 GPa, shear modulus 18.2 GPa, Young's modulus 45.0 GPa, Poisson's ratio 0.24. The crystal is so anisotropic that the mean is only a rough guide, since Reuss's and Voigt's bounds put the bulk modulus between 24.4 and 33.1 GPa.", "Held at HSE06's lattice and not its own, and with its atoms relaxed, r²SCAN gives a bulk modulus of 34.3 GPa and a shear modulus of 19.2 GPa."]}, "run_times": {"this_calculation": ["r²SCAN relaxation in a fixed cell for the elastic constants, 7 runs (28 atoms, 24 k-points): from 32 s to 64 s (both of those: 9 steps) on 16 vCPUs, summing to 5.0 min.", "HSE06 relaxation in a fixed cell for the elastic constants, 6 runs (28 atoms, 6 k-points): from 33 s (6 steps) to 58 s (7 steps) on 16 vCPUs, summing to 4.3 min.", "r²SCAN single point for the elastic constants, 12 runs (28 atoms): from 15 s (6 k-points) to 40 s (24 k-points) on 4 vCPUs, summing to 5.0 min.", "Together these used 2.8 vCPU-hours."]}}